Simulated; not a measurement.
{"material": "amorphous Ta₂O₅", "defect": "Nb in place of Ta", "method": "These results are calculated by density functional theory, in the hybrid HSE06 unless a key names another functional. The film is modelled by 6 periodic cells, with no surface, which were chosen from 8 for a low energy and a wide gap. First the learned potential PET-MAD-S 1.6 quenched them from the melt at about 70 K/ps, with springs to keep hot anions from pairing. r²SCAN then aged each by keeping whichever of over 100 local disturbances lowered it, and r²SCAN+rVV10 relaxed it to zero stress. Plain r²SCAN then relaxed its atoms once more. Each site is a random Ta atom of a cell. The film only relaxes about the defect, and isn't melted or annealed with it, so an impurity that was there during growth may be bonded otherwise. Our plane-wave PAW DFT code relaxed each charge at fixed volume and spin, first in r²SCAN (500 eV) from distorted starts and from the neighbouring charges' structures, and then in HSE06 (450 eV) from the best of those, at Γ. Spin–orbit coupling and zero-point motion are left out. Charged cells have Kumagai and Oba's correction, and vertical levels that of Gake et al., both in our own code, with the film's dielectric constants from perturbation theory in r²SCAN, at Γ in one to three of its cells.", "known_error": "In our tests, mostly on vacancies, H and main-group guests in oxides and nitrides, a site's thermodynamic level in HSE06 moved by 0.05 eV in VASP at the same structures (root mean square), by 0.2 in a cell four times as large, and by 0.2 with 60% more starts, which moved a mean of six sites by 0.1. Most hardly moved, and a few by 1 eV or more. Those starts moved HSE06's vertical levels by 0.4 eV, and formation energies in both HSE06 and r²SCAN by 0.2, apart from two sites in Si₃N₄. Where we compared them, HSE06's gaps of such cells lay from about 1.5 eV under measured ones (SiO₂ and AlN) to about 1 over (Nb₂O₅), so whether a level near an edge is in a real film's gap isn't settled.", "check_against_measurements": "In HSE06, eleven vertical levels in amorphous oxides were 0.9 eV from measured absorption, photoemission and detrapping energies (root mean square), which misses our bar of 0.6, though an absorption also has the attraction that these leave out. The error in a change was 1.2 eV, against 2.1 for predicting none. HSE06's thermodynamic levels in two silicate glasses failed against redox potentials in melts: under 80% of pairs were in order, and changes were worse than predicting none. A melt compensates each charge and these cells don't, and the errors follow the defect's charge, by about 1 eV for each unit.", "definitions": "A level is the Fermi level at which two relaxed charges are equal in energy, whatever barrier lies between them. A vertical level keeps the atoms of its first charge, and has no attraction between electron and hole. Each method's edges are its own highest filled and lowest empty levels of the same cell with nothing added. They can be tail states, and they and the film's own traps can lie on the miscoordinated atoms that a fast quench leaves. U is the level at which a charge gains an electron less that at which it loses one. It is given only at sites where every carrier is on or beside the defect, and the spin on the Nb changes in both steps with no bond between anions made or broken, so its mean needn't be the difference of the mean levels. A carrier counts as spread if under about half of it lies in a sphere of 15 atoms' volume. So small a cell can't hold a shallow, hydrogen-like state. A state with no unpaired electron is spin-restricted. Each method has its own state of each charge, which is the lowest that it found, except that one with a spread carrier has to be 0.7 eV lower to count, and one with a carrier trapped elsewhere 0.5 eV. Charges that weren't tried can be lower, as the film itself can trap further carriers. A bond is any contact within 0.45 Å of the covalent radii's sum that no third atom bridges at over 80°. Formation energies have the Fermi level at the method's own valence edge, and exchange atoms with bcc Nb and bcc Ta. They leave out what the glass itself gained, where undoing the defect shows a gain. If the Nb held all the change, its formal valence would be the charge plus 5. An atom's spin or share is that in its Voronoi cell.", "charges_tried": ["+1", "0", "−1", "−2"], "site": "2 of 6", "place_angstrom": [3.84, 0.93, 6.44], "bonds_of_the_Ta_that_was_there_in_r2scan": "O at 1.87, O at 1.91, O at 1.99, O at 2.05, O at 2.09, O at 2.13, O at 2.46 Å", "the_host_cells_atoms_by_number_of_bonds_in_r2scan": {"O": {"2": 39, "3": 36}, "Ta": {"5": 3, "6": 19, "7": 7, "8": 1}}, "structure_before_relaxing_made_from_the_r2scan_host": {"lattice_angstrom": [[10.972, 0.326, 0.178], [0.326, 10.692, 0.306], [0.178, 0.302, 11.403]], "positions_angstrom": {"O1": [9.12, 1.11, 5.41], "O2": [6.64, 9.66, 9.04], "O3": [6.94, 6.23, 7.43], "O4": [2.41, 11.3, 6.2], "O5": [-0.69, 6.85, 5.86], "O6": [0.71, 10.57, 8.87], "O7": [4.7, 2.61, 10.35], "O8": [5.0, 7.22, 8.99], "O9": [5.05, 10.96, 4.93], "O10": [4.13, 5.21, 5.41], "O11": [1.78, 2.2, 9.85], "O12": [7.24, 2.14, 0.61], "O13": [6.12, 8.64, 3.87], "O14": [2.3, 6.56, 7.61], "O15": [3.1, 6.68, 10.69], "O16": [1.21, -0.17, 0.06], "O17": [9.2, 5.9, 4.28], "O18": [11.85, 8.94, 10.78], "O19": [10.72, 2.73, 11.84], "O20": [6.11, 3.66, 3.48], "O21": [3.36, 7.73, 4.37], "O22": [10.75, 1.38, 3.61], "O23": [0.74, 7.41, 3.54], "O24": [1.09, 4.45, 0.43], "O25": [10.9, 8.22, 8.24], "O26": [6.83, 5.93, 4.72], "O27": [7.34, 10.65, 6.46], "O28": [9.76, 2.86, 9.66], "O29": [2.49, 4.42, 9.53], "O30": [5.36, 8.13, 11.57], "O31": [5.08, 6.54, 2.51], "O32": [4.83, 9.87, 7.11], "O33": [9.37, 0.71, 1.64], "O34": [8.5, 4.32, 6.14], "O35": [7.92, 8.31, 6.05], "O36": [9.06, 9.84, 4.25], "O37": [0.17, 4.16, 8.31], "O38": [1.68, 2.04, 1.8], "O39": [10.62, 2.53, 6.91], "O40": [9.73, 5.13, 11.0], "O41": [7.64, 4.14, 8.94], "O42": [5.32, 7.67, 6.09], "O43": [-1.21, 10.54, 10.7], "O44": [2.3, 7.06, 1.43], "O45": [9.37, 5.84, 7.84], "O46": [1.03, 5.11, 5.94], "O47": [9.27, 8.24, 10.52], "O48": [0.05, 4.51, 2.79], "O49": [8.17, 2.11, 7.61], "O50": [3.13, 0.96, 8.37], "O51": [4.05, 9.06, 2.14], "O52": [7.53, 6.54, 10.31], "O53": [1.52, 9.93, 2.88], "O54": [2.13, 5.14, 3.78], "O55": [3.35, 3.11, 3.4], "O56": [2.87, 3.1, 7.06], "O57": [10.34, 6.9, 1.13], "O58": [4.72, 1.64, 1.7], "O59": [1.23, 2.74, 4.7], "O60": [5.44, 5.37, 10.97], "O61": [3.26, 9.29, 9.56], "O62": [6.61, 10.23, 1.36], "O63": [3.38, 4.55, 1.39], "O64": [5.05, 10.72, 10.9], "O65": [4.38, 2.5, 5.35], "O66": [4.72, 4.62, 8.47], "O67": [7.19, 1.25, 9.94], "O68": [7.52, 7.62, 1.45], "O69": [7.94, 5.13, 1.75], "O70": [11.21, 10.17, 6.13], "O71": [0.66, 6.06, 9.71], "O72": [6.82, 1.14, 3.43], "O73": [8.72, 3.01, 3.49], "O74": [9.09, 10.19, 8.16], "O75": [5.35, 1.66, 7.69], "Ta76": [2.46, 8.34, 2.86], "Ta77": [4.45, 6.31, 12.17], "Ta78": [7.82, 4.61, 3.48], "Ta79": [5.12, 9.08, 9.89], "Ta80": [0.24, 5.82, 4.24], "Ta81": [0.33, 6.09, 7.58], "Ta82": [2.77, 3.79, 5.21], "Ta83": [5.98, 8.61, 1.94], "Ta84": [0.95, 6.64, -0.04], "Ta85": [8.39, 6.34, 6.15], "Ta86": [1.78, 3.88, 2.24], "Ta87": [0.42, 0.71, 1.55], "Ta88": [5.6, 1.16, 0.05], "Ta89": [11.29, 4.23, 10.46], "Ta90": [8.83, 1.56, -0.27], "Ta91": [9.37, 9.85, 6.15], "Ta92": [8.78, 6.74, 11.74], "Ta93": [8.68, 1.03, 3.46], "Ta94": [0.26, 1.14, 5.36], "Ta95": [10.26, 9.46, 9.58], "Ta96": [5.11, 2.06, 3.51], "Ta97": [3.45, 2.87, 8.94], "Ta98": [7.32, 11.47, 8.37], "Ta99": [3.45, 6.04, 8.92], "Ta100": [6.5, 5.53, 9.11], "Ta101": [6.09, 9.38, 5.7], "Ta102": [4.97, 6.63, 4.59], "Ta103": [2.15, 10.82, 9.91], "Ta104": [9.28, 3.69, 7.79], "Nb105": [3.84, 0.93, 6.44]}}, "gap_in_hse06_ev": 4.84, "gap_in_r2scan_ev": 3.73, "levels": [{"charges": "+1/0", "above_valence_edge_in_hse06_ev": 0.5, "below_conduction_edge_in_hse06_ev": 4.35, "above_valence_edge_in_r2scan_ev": -0.14, "notes_on_hse06": ["Here the spin changes on the atoms beside the Nb, and hardly on the Nb itself."]}, {"charges": "0/−1", "above_valence_edge_in_hse06_ev": 4.14, "below_conduction_edge_in_hse06_ev": 0.71, "above_valence_edge_in_r2scan_ev": 3.4}, {"charges": "−1/−2", "above_valence_edge_in_hse06_ev": 4.58, "below_conduction_edge_in_hse06_ev": 0.26, "above_valence_edge_in_r2scan_ev": 3.67}], "vertical_levels": [{"from_charge": "+1", "to_charge": "0", "above_valence_edge_in_hse06_ev": 2.58, "below_conduction_edge_in_hse06_ev": 2.27}, {"from_charge": "0", "to_charge": "−1", "above_valence_edge_in_hse06_ev": 4.97, "below_conduction_edge_in_hse06_ev": -0.12, "notes_on_hse06": ["Here it lies within the conduction band."]}, {"from_charge": "−1", "to_charge": "0", "above_valence_edge_in_hse06_ev": 3.13, "below_conduction_edge_in_hse06_ev": 1.71}, {"from_charge": "−2", "to_charge": "−1", "above_valence_edge_in_hse06_ev": 2.87, "below_conduction_edge_in_hse06_ev": 1.97}], "u_by_charge_in_hse06_ev": {"−1": 0.44}, "states_in_hse06": [{"charge": "+1", "unpaired_electrons": 1, "carriers": "on or beside the defect", "lowest_of_the_charges_tried_at_fermi_levels": "below 0.50 eV", "formation_energy_in_r2scan_ev": 0.77, "correction_included_in_hse06_ev": 0.05, "bonds_of_the_added_Nb": "O at 1.83, O at 1.95, O at 1.99, O at 2.06, O at 2.11, O at 2.16, O at 2.38 Å", "atoms_with_most_spin": [{"atom": "O2", "spin": 0.51, "from_the_added_atom_angstrom": 3.8, "bonds": "Ta at 1.92, Ta at 2.13 Å"}, {"atom": "O32", "spin": 0.47, "from_the_added_atom_angstrom": 2.2, "bonds": "Ta at 2.15, Nb at 2.16, Ta at 2.31 Å"}], "other_minima": [{"uncorrected_energy_over_this_in_hse06_ev": -0.29, "unpaired_electrons": 1, "carriers": "some trapped elsewhere in the film"}], "unpaired_electrons_tried_in_either_method": [1], "starts": {"HSE06": 3, "r²SCAN": 9}, "largest_force_ev_per_angstrom": 0.043, "relaxed_positions_of_atoms_that_moved_over_0.15_angstrom": {"O2": [6.65, 9.6, 8.89], "O4": [2.35, 11.22, 6.35], "O8": [4.92, 7.11, 9.07], "O9": [4.76, 10.43, 5.3], "O10": [4.22, 5.03, 5.32], "O14": [2.37, 6.47, 7.49], "O15": [3.17, 6.65, 10.82], "O20": [6.08, 3.91, 3.24], "O21": [3.39, 7.58, 4.31], "O29": [2.48, 4.28, 9.6], "O32": [4.98, 9.69, 7.59], "O40": [9.87, 5.27, 10.85], "O42": [5.23, 7.54, 6.14], "O44": [2.14, 7.32, 1.42], "O53": [1.6, 10.06, 2.99], "O56": [2.97, 2.97, 7.04], "O59": [1.3, 2.59, 4.75], "O60": [5.56, 5.21, 11.07], "O63": [3.34, 4.79, 1.51], "O64": [5.18, 10.62, 10.84], "O65": [4.31, 2.21, 5.18], "O69": [8.08, 5.19, 1.65], "O71": [1.05, 6.18, 9.58], "O72": [6.68, 1.25, 3.6], "Ta77": [4.63, 6.3, 12.13], "Ta78": [7.89, 4.75, 3.39], "Ta96": [5.12, 2.35, 3.33], "Ta99": [3.28, 5.97, 9.0], "Ta101": [6.08, 9.18, 5.82], "Nb105": [3.78, 0.8, 6.49]}}, {"charge": "0", "unpaired_electrons": 0, "lowest_of_the_charges_tried_at_fermi_levels": "above 0.50 eV and below 4.14 eV", "formation_energy_in_r2scan_ev": 0.63, "bonds_of_the_added_Nb": "O at 1.84, O at 1.88, O at 1.98, O at 2.06, O at 2.10, O at 2.14, O at 2.50 Å", "unpaired_electrons_tried_in_either_method": [0], "starts": {"HSE06": 2, "r²SCAN": 9}, "largest_force_ev_per_angstrom": 0.031}, {"charge": "−1", "unpaired_electrons": 1, "carriers": "on or beside the defect", "lowest_of_the_charges_tried_at_fermi_levels": "above 4.14 eV and below 4.58 eV", "formation_energy_in_r2scan_ev": 4.04, "correction_included_in_hse06_ev": 0.07, "bonds_of_the_added_Nb": "O at 1.92, O at 1.96, O at 1.99, O at 2.05, O at 2.19, O at 2.27, O at 2.40 Å", "atoms_with_most_spin": [{"atom": "Nb105", "spin": 0.69}], "unpaired_electrons_tried_in_either_method": [1], "starts": {"HSE06": 1, "r²SCAN": 8}, "largest_force_ev_per_angstrom": 0.03, "relaxed_positions_of_atoms_that_moved_over_0.15_angstrom": {"O4": [2.38, 11.32, 5.99]}}, {"charge": "−2", "unpaired_electrons": 0, "carriers": "on or beside the defect", "lowest_of_the_charges_tried_at_fermi_levels": "above 4.58 eV", "formation_energy_in_r2scan_ev": 7.7, "correction_included_in_hse06_ev": 0.32, "bonds_of_the_added_Nb": "O at 1.89, O at 2.03, O at 2.09, O at 2.10, O at 2.21, O at 2.22, O at 2.57 Å", "other_minima": [{"uncorrected_energy_over_this_in_hse06_ev": -0.07, "unpaired_electrons": 2, "carriers": "some trapped elsewhere in the film"}], "unpaired_electrons_tried_in_either_method": [0, 2], "starts": {"HSE06": 2, "r²SCAN": 11}, "largest_force_ev_per_angstrom": 0.028, "relaxed_positions_of_atoms_that_moved_over_0.15_angstrom": {"O1": [9.25, 0.9, 5.5], "O2": [6.91, 9.74, 9.25], "O4": [2.56, 11.2, 6.16], "O5": [-0.82, 7.19, 5.76], "O9": [4.98, 10.9, 4.73], "O10": [4.22, 5.19, 5.26], "O27": [6.9, 10.85, 6.55], "O32": [4.93, 9.66, 7.72], "O35": [7.8, 8.39, 6.14], "O36": [9.2, 9.72, 4.32], "O42": [5.09, 7.7, 6.05], "O45": [9.39, 5.89, 7.67], "O46": [0.8, 5.25, 5.97], "O50": [2.99, 1.01, 8.28], "O56": [2.87, 3.45, 7.12], "O59": [1.34, 2.69, 4.81], "O61": [3.23, 9.38, 9.74], "O63": [3.37, 4.69, 1.44], "O67": [7.19, 1.4, 9.96], "O69": [8.04, 5.12, 1.92], "O70": [11.47, 10.07, 6.11], "O73": [8.78, 2.93, 3.63], "O74": [9.12, 10.12, 8.01], "O75": [5.25, 1.71, 7.89], "Ta78": [7.87, 4.51, 3.64], "Ta79": [5.16, 9.17, 9.65], "Ta82": [2.93, 3.7, 5.25], "Ta85": [8.32, 6.51, 6.12], "Ta91": [9.71, 9.55, 6.17], "Ta93": [8.74, 0.93, 3.61], "Ta94": [0.4, 1.09, 5.41], "Ta101": [5.92, 9.39, 5.74], "Nb105": [4.04, 0.62, 6.38]}}]}